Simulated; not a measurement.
{"formula": "La11In9Al4", "space_group": "Cmmm", "property": "orbital make-up of the electronic states", "method": {"name": "r²SCAN, with Löwdin's projections of the states", "program": "our DFT code", "known_error": "In our tests on 61 crystals, our DFT code and VASP agreed within 0.05 eV on a centre and 1 point on a share nine times in ten, but another choice of orbitals often changes a share by 10 to 60% of itself, and typically moves a centre by 0.1 eV, or by 0.3 for an early metal's d and 0.7 for a metal's p."}, "notes": ["Our DFT code projects the states on free atoms' orbitals, made orthogonal by Löwdin's method, and our own script averages over energy, so counts and shares are approximate.", "A shell's centre is the mean energy of the middle 80% of its filled states, over all its element's atoms, and its marks are the means around their 10% and 90% points. Its count includes its share of the bonds, so a formally empty shell has one too.", "Energies are from the Fermi level, and states are counted down to −12 eV, or −17 for La 5d, In 5s, In 5p and Al 3p. A shell may have gaps between its marks, so its centre is a mean and needn't be a level. Weight in a distant band can pull a mark far out, and the centre too.", "Densities of states are of both spins, and are converged to about 5%, except beside narrow peaks and in dips. Those at the Fermi level are averaged over about 0.1 eV, so beside a steep edge they take in its tail.", "The rest of the states lies in shells that aren't named, such as most elements' outer s, or in no orbital, as between the atoms. Most metals' empty p shells aren't projected on, so their neighbours' counts and shares take in part of that weight.", "The d shell of La is wide enough to take in part of the neighbours' states, so its weight in the filled states and at the Fermi level can be too high.", "The f shell of La is empty in the free atom, so its count is mixed in from other states, and its weight in the filled states and at the Fermi level depends much on the projection.", "These states are calculated without spin–orbit coupling, which would split In 5p."], "values": {"filled_shells": {"La 5d": {"electrons_per_atom": 2.2, "centre_eV": -1.63, "lower_mark_eV": -5.1, "upper_mark_eV": -0.3}, "La 4f": {"electrons_per_atom": 0.1, "centre_eV": -0.96, "lower_mark_eV": -3.2, "upper_mark_eV": -0.2}, "In 5s": {"electrons_per_atom": 1.1, "centre_eV": -5.44, "lower_mark_eV": -6.7, "upper_mark_eV": -3.0}, "In 5p": {"electrons_per_atom": 2.1, "centre_eV": -1.65, "lower_mark_eV": -4.6, "upper_mark_eV": -0.5}, "Al 3p": {"electrons_per_atom": 2.0, "centre_eV": -1.79, "lower_mark_eV": -5.6, "upper_mark_eV": -0.4}}, "states_at_the_fermi_level_per_eV_per_atom": 0.56, "mean_states_per_eV_per_atom_in_ranges_from_the_fermi_level": {"−1.5 to 0 eV": 0.84, "−0.3 to 0 eV": 0.62, "0 to 0.3 eV": 0.56, "0 to 1.5 eV": 0.88}, "shares_at_the_fermi_level_percent": {"La 5d": 59, "In 5p": 17, "Al 3p": 10, "La 4f": 6, "In 5s": 3, "the rest": 4}, "states_at_the_fermi_level_per_eV_per_atom_of_its_element": {"La 5d": 0.72, "La 4f": 0.079, "In 5s": 0.038, "In 5p": 0.26, "Al 3p": 0.34}}, "structure": {"cell": {"a": 14.202, "b": 21.373, "c": 4.596}, "sites": [["La", "2a", 0, 0, 0], ["La", "4g", 0.2943, 0, 0], ["La", "4i", 0, 0.1707, 0], ["La", "4i", 0, 0.3681, 0], ["La", "8p", 0.2345, 0.1756, 0], ["In", "2c", 0.5, 0, 0.5], ["In", "8q", 0.1075, 0.2686, 0.5], ["In", "8q", 0.1428, 0.074, 0.5], ["Al", "8q", 0.1522, 0.4005, 0.5]], "relaxed_in": "r²SCAN", "starting_structure": "a calculated one from the Alexandria database"}, "ground_state": {"method": "r²SCAN", "program": "our DFT code", "energy_above_hull_meV_per_atom": 57, "magnetic_order": "none"}, "notes_on_the_results": {"notes": ["Within 1.5 eV of the Fermi level the density of states, per eV and atom and averaged over about 0.1 eV, is highest (1.72) at the upper end of that range. Within 1.5 eV of the Fermi level it is lowest (0.54) at +0.15 eV."]}, "run_times": {"this_property": ["Our DFT code, r²SCAN single point with density of states (24 atoms, 72 k-points, 504-point k-mesh for the density of states): 4.0 min on 16 vCPUs (Intel Xeon)."]}}